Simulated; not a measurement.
{"formula": "V10Si6B", "space_group": "P-31m", "property": "relaxed structure and formation energy", "method": {"name": "r²SCAN", "program": "dft", "known_error": "On alloys and other crystals with few anions or none in our tests, it missed measured formation enthalpies by 0.05 eV per atom and volumes by 1.5% on average. Its competing phases and elements may have used any of our builds. Put on one zero, their energies agreed within 0.13 meV per atom in nine of ten, but about one magnetic run in fifty ended in another state."}, "notes": ["A learned potential took the relaxation's first steps, and DFT finished it. No distortion of lower symmetry was looked for, except any that an order of spins or orbitals brings, so the crystal may be unstable against one.", "The hull is built from a list of measured and predicted phases of these elements, in the same method. Most of those were relaxed by a learned potential and then loosely by DFT, which in a few left the potential's cell as it was.", "In our tests the cohesive energies of 22 transition metals missed by 0.4 eV per atom on average, and a compound carries its elements' errors in proportion.", "The states at the Fermi level are averaged over about 0.1 eV.", "A label such as V1 counts that element's sites, in the structure's order.", "The formation energy is relative to bcc V, diamond Si and α-rhombohedral B.", "Our list of phases has no other structure of this formula, so none was compared.", "The relaxed crystal is itself among the listed phases, one from the Materials Project."], "structure": {"cell": {"a": 7.111, "c": 4.818}, "sites": [["V", "2c", "1/3", "2/3", 0], ["V", "2d", "1/3", "2/3", 0.5], ["V", "6k", 0.2439, 0, 0.2536], ["Si", "6k", 0.3984, 0, 0.747], ["B", "1a", 0, 0, 0]], "relaxed_in": "r²SCAN", "before_relaxation": {"source": "a calculated one from the Materials Project", "space_group": "P-31m", "cell": {"a": 7.114, "c": 4.826}, "sites": [["V", "2c", "1/3", "2/3", 0], ["V", "2d", "1/3", "2/3", 0.5], ["V", "6k", 0.2444, 0, 0.2528], ["Si", "6k", 0.3983, 0, 0.7469], ["B", "1a", 0, 0, 0]]}}, "values": {"formation_energy_eV_per_atom": -0.67, "energy_above_hull_meV_per_atom": 0, "cohesive_energy_eV_per_atom": 5.43, "band_gap_eV": 0.0, "states_at_fermi_level_per_eV_per_atom": 0.58, "unenhanced_sommerfeld_coefficient_mJ_per_K2_per_mol_of_atoms": 1.37, "density_g_per_cm3": 5.42, "volume_Å3_per_atom": 12.41, "magnetic_order": "none", "dimensions_of_bonding": 3, "is_polar": false, "nearest_neighbours_Å": {"V–B": 2.12, "V–V": 2.41, "V–Si": 2.47}, "neighbours": {"V1": "8 V (2 at 2.41 and 6 at 3.00 Å) and 6 Si at 2.49 Å", "V2": "8 V (2 at 2.41 and 6 at 2.99 Å) and 6 Si at 2.48 Å", "V3": "1 B at 2.12 Å, 5 Si at 2.47 to 2.68 Å and 10 V (2 at 2.94, 2 at 2.99 and 6 at 3.00 Å)", "Si": "9 V at 2.47 to 2.68 Å and 2 Si at 2.78 and 2.83 Å", "B": "6 V at 2.12 Å [BV₆ octahedron]"}, "lowest_mixture_of_other_formulas": [{"formula": "V5Si3B", "space_group": "P6_3/mcm", "share_of_atoms": 0.529, "formation_energy_eV_per_atom": -0.684, "structure_is_from": "the Materials Project"}, {"formula": "V5Si3", "space_group": "I4/mcm", "share_of_atoms": 0.471, "formation_energy_eV_per_atom": -0.622, "structure_is_from": "the Materials Project"}], "energy_above_that_mixture_meV_per_atom": -15}, "notes_on_the_results": {"notes": ["No lower state came from starting with parallel or opposed spins."]}, "run_times": {"relaxation_and_ground_state": ["The learned potential PET-OMat, first guess at the structure, which DFT may not use (17 atoms): 6 s on 4 vCPUs (AMD EPYC).", "r²SCAN single point, 16 runs: from 10 s (17 atoms, 200 k-points, light settings) to 2.4 min (17 atoms, 200 k-points, spin-polarised, light settings) on 4 vCPUs, summing to 13 min.", "r²SCAN relaxation (17 atoms, 162 k-points, 6 steps): 39 s on 4 vCPUs (Intel Xeon Platinum 8488C).", "r²SCAN single point with band energies (17 atoms, 288 k-points, bands at 160 k-points): 74 s on 4 vCPUs (Intel Xeon Platinum 8488C).", "Together these used 58 vCPU-minutes."]}}